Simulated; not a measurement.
{"formula": "C12H18Mn3N4O18", "space_group": "P-1", "property": "magnetocrystalline anisotropy and orbital moments", "method": {"name": "r²SCAN with spin–orbit coupling, in the projected form, by second variation, without the spins' canting", "program": "dft", "known_error": "On insulators with first-row d³ or high-spin d⁵ ions in our tests, it missed the measured anisotropy by up to 0.35 meV per magnetic atom. On eight of those in the DFT code, second variation missed by up to 0.13 meV, which was half of that crystal's measured value, and gave the wrong sign for one with a tiny anisotropy. r²SCAN has no unique form for spins that can tilt. On 60 random magnets with small cells, in the DFT code but with older PAW data and coarser k-meshes, the spin–orbit part in its multicollinear form, which we trust less, differed from the projected form's by a median of 21%, and had the other sign for 6."}, "notes": ["These values belong to the calculated collinear order, which may well not be the real one, and another order would have others.", "The anisotropy is for 0 K, and includes the dipolar energy.", "The remaining notes are on the crystal's structure and ground state.", "In our tests on oxides of divalent Mn or Ni, the gap in r²SCAN with a U was mostly too narrow, by up to 1.8 eV.", "r²SCAN+U+rVV10 can choose the wrong magnetic order, or give one to a crystal that really has none."], "caution": "Some of these results are doubtful; see the notes after them.", "values": {"anisotropy_constant_MJ_per_m3": 0.0057, "anisotropy_energy_meV_per_magnetic_atom": 0.0059, "easy_axis": "[1 0.25 0.39]", "hard_axis": "[−0.16 −0.83 1]", "direction_is_clear_of_the_known_error": false, "spin_magnetisation_T": 0.12}, "structure": {"cell": {"a": 7.04, "b": 9.218, "c": 9.324, "alpha": 111.84, "beta": 109.05, "gamma": 99.14}, "sites": [["N", "2i", 0.1083, 0.187, 0.267], ["N", "2i", 0.1066, 0.2727, 0.54], ["H", "2i", 0.2812, 0.6894, 0.276], ["H", "2i", 0.3191, 0.8472, 0.4427], ["H", "2i", 0.3182, 0.876, 0.9518], ["H", "2i", 0.3159, 0.5999, 0.4971], ["H", "2i", 0.3078, 0.9902, 0.6675], ["H", "2i", 0.4208, 0.0232, 0.1388], ["H", "2i", 0.4929, 0.2714, 0.9786], ["H", "2i", 0.5326, 1.057, 0.6779], ["H", "2i", 0.4614, 0.6267, 0.1141], ["Mn", "1a", 0, 0, 0], ["Mn", "2i", 0.0927, 0.2495, 0.7736], ["C", "2i", 0.0556, 0.1522, 0.3814], ["C", "2i", 0.1956, 0.3436, 0.306], ["C", "2i", 0.1972, 0.4283, 0.5776], ["C", "2i", 0.2214, 0.3727, 0.1629], ["C", "2i", 0.2462, 0.4723, 0.4637], ["C", "2i", 0.2362, 0.5567, 0.7526], ["O", "2i", 0.0505, 0.9937, 0.6638], ["O", "2i", 0.1228, 0.2509, 0.0153], ["O", "2i", 0.163, 0.5062, 0.8384], ["O", "2i", 0.2526, 0.7952, 0.3156], ["O", "2i", 0.3052, 0.979, 0.0257], ["O", "2i", 0.3385, 0.7027, 0.8001], ["O", "2i", 0.3328, 0.5107, 0.1978], ["O", "2i", 0.4264, 0.9559, 0.6493], ["O", "2i", 0.4339, 0.2807, 0.8734]], "relaxed_in": "r²SCAN+U+rVV10 (U = 1.7 eV on Mn)", "starting_structure": "a measured one from the Crystallography Open Database"}, "ground_state": {"method": "r²SCAN+U+rVV10", "program": "dft", "energy_above_hull_meV_per_atom": 115, "magnetic_order": "ferrimagnetic", "kind_of_order_is_decided_in_this_method": false}, "notes_on_the_results": {"notes": ["In the calculated order, spins are opposed in all of the Mn1–Mn2 pairs at 3.77 Å and in none of the Mn2–Mn2 pairs at 5.02 Å. An element's sites are numbered as they come in the structure. The real crystal's pattern can be another.", "Spin–orbit coupling is added to the collinear state by second variation. In r²SCAN the spin moments within atomic spheres are Mn1 −4.20, Mn2 4.20 μB. This calculation leaves out the U, so its moments and gap differ from the ground state's. Without spin–orbit coupling, and on a rough k-mesh, the gap is about 0.9 eV.", "The easiest direction comes out as [1 0.25 0.39]. Spins along [−0.05 1 0.85] cost 0.0059 meV per magnetic atom more, and along [−0.16 −0.83 1], the hardest, 0.0665. The barrier between the first two is K = 0.0057 MJ/m³. K is less than semilocal functionals usually miss by in an insulator, so which direction is easier isn't settled.", "In meV per magnetic atom, the energy along [−0.05 1 0.85] less that along [1 0.25 0.39] is made of +0.0077 from spin–orbit coupling in second variation and −0.0017 from the dipolar fields between the atoms (without a sample's shape). Half the change in each element's spin–orbit energy is N +0.0002, H +0.0000, Mn +0.0077, C +0.0000, O −0.0001. That splits what two elements cause together equally between them, and would add up to the first part if second order were exact.", "Orbital moments projected on orthogonalised (Löwdin) atomic orbitals are all under 0.002 μB.", "The anisotropy field 2|K|/M would be 0.123 T and the hardness 0.73, but no field, magnetic hardness or energy product is given as a value, since K's sign isn't settled.", "The dipolar part is summed over the spin density of the run without spin–orbit coupling. It leaves out each atom's field on itself, taking an atom to be all the points that lie nearest to it. With touching spheres as the atoms, it would be −0.0014 meV per magnetic atom, in place of −0.0017.", "In its projected form, r²SCAN sees the spin density only along the direction that is being tested, so a tilt of the spins away from that direction has no exchange field. Symmetry lets the spins cant when they lie along some of these directions. The projected form leaves out the energy of that canting, which can exceed the whole anisotropy, and reverse its sign. Second variation in the multicollinear form, which includes canting but can also give an ion a false anisotropy, above all one of spin ½, would make the whole energy along [−0.05 1 0.85] less that along [1 0.25 0.39] +0.0094 meV per magnetic atom, in place of +0.0059.", "The finest k-mesh has 288 points, with a smearing of 0.05 eV. The directions are compared by their free energies at that smearing. The PAW data and the cutoff, of 594 eV, are the defaults of the DFT code.", "The remaining notes are on the crystal's structure and ground state.", "Its volume ends 7% smaller and its cell's a ends 6% shorter than in the measured structure from which it began. The calculation leaves out thermal and zero-point expansion.", "The magnetic order is undecided, since the lowest states are too close to rank with confidence.", "The gap depends on the order: in r²SCAN+U+rVV10 and on the same k-points, another state, with opposed spins and no net moment, has a gap that is 0.09 eV wider."]}, "run_times": {"this_property": ["r²SCAN single point (55 atoms, 36 k-points, spin-polarised): 39 s on 8 vCPUs (Intel Xeon).", "NumPy and SciPy, dipolar sum over the spin density: 38 s on 8 vCPUs (Intel Xeon).", "r²SCAN single point with force-theorem magnetic anisotropy, continued from the converged state, 2 runs (55 atoms, 36 k-points, 288-point k-mesh for the non-self-consistent bands, spin-polarised): 6.8 to 8.7 min each on 8 vCPUs (Intel Xeon).", "Together these used 2.2 vCPU-hours."]}}